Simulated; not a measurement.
{"formula": "Cs3NaZn2Sn2", "space_group": "Pm", "property": "orbital make-up of the electronic states", "method": {"name": "r²SCAN, with Löwdin's projections of the states", "program": "our DFT code", "known_error": "In our tests on 61 crystals, our DFT code and VASP agreed within 0.05 eV on a centre and 1 point on a share nine times in ten, but another choice of orbitals often changes a share by 10 to 60% of itself, and typically moves a centre by 0.1 eV, or by 0.3 for an early metal's d and 0.7 for a metal's p."}, "notes": ["Our DFT code projects the states on free atoms' orbitals, made orthogonal by Löwdin's method, and our own script averages over energy, so counts and shares are approximate.", "A shell's centre is the mean energy of the middle 80% of its filled states, over all its element's atoms, and its marks are the means around their 10% and 90% points. Its count includes its share of the bonds, so a formally empty shell has one too.", "In our tests against measurement (in arXiv:1505.05245 and arXiv:2007.11150), r²SCAN put the d states of Zn and Cd 1.6 to 3.2 eV too high.", "Energies are from the valence-band top, and states are counted down to −17 eV. A shell may have gaps between its marks, so its centre is a mean and needn't be a level. Weight in a distant band can pull a mark far out, and the centre too.", "The shares of the highest filled and the lowest empty state are means over any states that are degenerate with them. Those within 0.3 eV can differ, since a flatter band nearby can outweigh that state.", "The empty d shell of Cs isn't projected on, so the other atoms' shares take in part of that weight.", "These states are calculated without spin–orbit coupling, which would split Cs 5p and Sn 5p."], "caution": "Some of these results are doubtful; see the notes after them.", "values": {"filled_shells": {"Cs 5p": {"electrons_per_atom": 6.0, "centre_eV": -10.1, "lower_mark_eV": -10.5, "upper_mark_eV": -9.7}, "Zn 3d": {"electrons_per_atom": 10.0, "centre_eV": -7.17, "lower_mark_eV": -7.5, "upper_mark_eV": -6.9}, "Sn 5s": {"electrons_per_atom": 1.7, "centre_eV": -6.46, "lower_mark_eV": -8.2, "upper_mark_eV": -3.1}, "Sn 5p": {"electrons_per_atom": 4.0, "centre_eV": -1.11, "lower_mark_eV": -3.6, "upper_mark_eV": -0.3}}, "shares_within_0.3_eV_of_the_valence_band_top_percent": {"Sn 5p": 80, "Zn 3d": 1, "the rest": 19}, "shares_within_0.3_eV_of_the_conduction_band_bottom_percent": {"Sn 5p": 19, "Sn 5s": 1, "the rest": 80}, "shares_of_the_highest_filled_state_percent": {"Sn 5p": 81, "Zn 3d": 1, "the rest": 19}, "shares_of_the_lowest_empty_state_percent": {"Sn 5p": 21, "Sn 5s": 1, "the rest": 78}}, "structure": {"cell": {"a": 6.888, "b": 6.237, "c": 7.807, "beta": 105.14}, "sites": [["Cs", "1a", 0, 0, 0], ["Cs", "1a", 0.3725, 0, 0.6992], ["Cs", "1b", 0.1301, 0.5, 0.3613], ["Na", "1b", 0.7363, 0.5, 0.6507], ["Zn", "2c", 0.5912, 0.2322, 0.2186], ["Sn", "1a", 0.8052, 0, 0.4728], ["Sn", "1b", 0.4516, 0.5, 0.9635]], "relaxed_in": "r²SCAN", "starting_structure": "a calculated one from the Open Quantum Materials Database"}, "ground_state": {"method": "r²SCAN", "program": "our DFT code", "energy_above_hull_meV_per_atom": 46, "magnetic_order": "none"}, "notes_on_the_results": {"notes": ["The highest energy at which Cs 5p holds most of the states is −9.62 eV, and the next band begins 1.25 eV above that.", "The rest of the states lies in shells that aren't named, such as most elements' outer s, or in no orbital, as between the atoms. At the conduction-band bottom it is so large that the named shells are a poor description. Most metals' empty p shells aren't projected on, so their neighbours' counts and shares take in part of that weight.", "The remaining notes are on the crystal's structure and ground state.", "The crystal's relaxation moved far from the starting structure.", "In r²SCAN, a gap as narrow as this crystal's is often half the real one, or less."]}, "run_times": {"this_property": ["Our DFT code, r²SCAN single point with density of states (8 atoms, 100 k-points, 648-point k-mesh for the density of states): 78 s on 16 vCPUs (Intel Xeon)."]}}